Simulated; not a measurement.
{"title": "HCl breaking the Si–O back bond of (*O)₃SiF, with H₂O as the proton's relay, on amorphous SiO₂ with 4.1 OH per nm², at site 1", "sort": "cleavage of a back bond", "process": "chemical etching, by neutral molecules or atoms in a vacuum, with no ions, light or solvent", "equation": "(*O)₃SiF + HCl(g) + H₂O(g) → (*O)₂SiClF + *OH + H₂O(g)", "notation": "A star marks an atom that is bound to the rest of the solid, a dot a dangling bond, and (g) one molecule or atom in the gas.", "surface": "amorphous SiO₂ with 4.1 OH per nm². On the reacting Si atom, F took the place of OH. The values are those of this slab's site 1 alone, and a glass's other sites can differ widely, even with the same formula.", "molecules": ["HCl, hydrogen chloride", "H₂O, water"], "series": [{"series": "A molecule breaks one of a surface atom's bonds (the proton's relay: H₂O; the surface: amorphous SiO₂ with 4.1 OH per nm²; the site: 1; the bond: to *O (a back bond); the atom's end groups: F; the atom's bonds to the solid: 3)", "what_changes": "the etchant", "here": "HCl"}, {"series": "A molecule breaks one of a surface atom's bonds (the etchant: HCl; the surface: amorphous SiO₂ with 4.1 OH per nm²; the site: 1; the bond: to *O (a back bond); the atom's end groups: F; the atom's bonds to the solid: 3)", "what_changes": "the proton's relay", "here": "H₂O"}, {"series": "A molecule breaks one of a surface atom's bonds (the etchant: HCl; the proton's relay: H₂O; the surface: amorphous SiO₂ with 4.1 OH per nm²; the site: 1; the bond: to *O (a back bond); the atom's bonds to the solid: 3)", "what_changes": "the atom's end groups", "here": "F"}, {"series": "A molecule breaks one of a surface atom's bonds (the etchant: HCl; the proton's relay: H₂O; the atom's end groups: F; the atom's bonds to the solid: 3; the kind of bond: one to the solid)", "what_changes": "the surface and its site", "here": "amorphous SiO₂ with 4.1 OH per nm²; site 1; (*O)₃SiF; bond to *O (a back bond)"}, {"series": "A molecule breaks one of a surface atom's bonds (the etchant: HCl; the proton's relay: H₂O; the surface: amorphous SiO₂ with 4.1 OH per nm²; the site: 1; the atom's end groups at first: F; the kind of bond: one to the solid; the earlier steps' gas: HF)", "what_changes": "the number of earlier steps on that atom", "here": "0, (*O)₃SiF, bond to *O (a back bond)"}], "method": {"slab": "The slab was cut from a glass that the learned potential PET-MAD-S 1.6 quenched from the melt, and that r²SCAN+rVV10 relaxed to zero stress. Its lower part is held, and the cut bonds there are capped with H or OH. That potential chose which silanols to condense, and annealed the top, and r²SCAN+rVV10 then chose among several forms. For this record DFT relaxed all but the 34 held atoms of the slab's 100 (Si₂₉H₁₁O₅₉F), in a periodic cell of 12.05 by 12.04 Å at 91° (1.45 nm²) that is 25 Å high. The cell's sides and the held atoms' places were set beforehand, with our DFT code, another plane-wave PAW code.", "dft": "Plane-wave PAW DFT in VASP 6.6.1, with a cutoff of 500 eV, the Γ point alone, Gaussian smearing of 0.01 eV and a dipole correction. Each gas is one molecule in a box, at the same cutoff. The PAW datasets are VASP's Cl_h, F_GW_new, H_GW, O_GW_new and Si, whose projectors are applied in real space on slabs. Structures were converged on r²SCAN+rVV10's own forces, to 0.03 eV/Å unless a doubt says otherwise, by our optimiser, in which a learned potential only chooses the next point. A few later relaxations took BFGS steps instead. Each energy is then a single point from a fresh start, with its total moment held at a whole number. Where a closed shell on a slab had orbitals that polarise easily, or a narrow gap, a start with opposed moments was tried too, and a triplet if that won, if the gap was narrow or, in r²SCAN+rVV10, if one atom had filled and empty levels close together. A molecule with a small gap was tried at other total moments. Other methods began from r²SCAN+rVV10's moments, and on a slab kept an open shell's total. The lowest state is given, and that search can miss a lower one. The values in HSE06-D3(BJ), rev-vdW-DF2 and RPBE are such single points on r²SCAN+rVV10's structures, and not those methods' own minima or saddles. RPBE has no dispersion term, so can put a state that dispersion binds, as it does a large adsorbed molecule, far too high. Short launches in RPBE start each run, seed its spins, and print the charges of r²SCAN+rVV10's orbitals, which they then hold still. Their energies and forces, of which VASP can warn, aren't used. HSE06's exact exchange is on VASP's coarser grid (PRECFOCK = Fast), which by an estimate puts about 1% of such cases off by 0.02 to 0.05 eV, or over 10% of a small value.", "search": "Paths were searched with the potential PET-MAD (PET-MAD-S 1.6, learned from r²SCAN without spin), with D3(BJ) added. From 3 choices of reacting atoms it relaxed 244 poses with the bonds half made, tried to climb from 28 of them to saddles, and drove the bonds from 16 other starts, and found 33 paths, repeats included. 8 of the lowest paths were then tried in DFT. The record gives one that runs downhill from the gas if there is one, and otherwise the lowest, preferring those without side reactions. Each saddle has a negative curvature in DFT, and was followed down on both sides. A lower path, or another reaction altogether, may exist. Any barrier between the gas and the path's start wasn't searched for in DFT. Beside those counts, a second search from 40 new starts, with another learned potential, offered DFT two further paths. The lowest product was also sought by a second search, from new starts. Adsorbed forms were then sought again, by 236 relaxations on PET-MAD, this time also keeping those in which a proton passes to a base. DFT relaxed none of the new forms.", "clusters": "A value “on a cluster” is the slab's in HSE06-D3(BJ), plus the named method's less HSE06-D3(BJ)'s on H8ClFO4Si2, which is cut from each structure around the reacting atoms, with H on its 5 cut bonds. A gas is its own cluster. Those runs are PySCF's, all-electron and scalar-relativistic (X2C), with density fitting and no counterpoise correction. The functionals are in x2c-TZVPPall with added diffuse functions, and the VV10 and rVV10 terms are evaluated on densities that were converged without them. CCSD(T) is on restricted Hartree–Fock orbitals in x2c-TZVPPall, with a frozen core, and without the empty natural orbitals that MP2 and HSE06 hardly fill. MP2 adds those orbitals and the step to x2c-QZVPPall with diffuse functions, without extrapolating. Whatever the cluster leaves out, such as most of a molecule's binding by dispersion, stays the hybrid's. As a test of the cut, the change from r²SCAN+rVV10 to HSE06-D3(BJ) in the barrier differs by 0.07 eV between cluster and slab, or 6% of that value. In six steps of deposition, ωB97M-V's values on a cluster lay a mean 0.07 eV (6%) from its values on the whole slab in our DFT code, mostly binding more, and 0.19 eV (25%) for one adsorption.", "zero_point_terms": "They are harmonic, from the vibrations of 11 atoms at and around the reacting bonds, with all the others held. DFT's are from central differences of 0.03 Å, which soften the turning of an X–H, so that a free H₂'s or HF's reads up to about 200i cm⁻¹. "}, "known_errors": ["Where 17 saddles from the same search were set against experiments, mostly for small molecules on silicon and metals, r²SCAN+rVV10's energy from the gas was off by 0.38 eV on average (70% of their mean size), and too low in 16. Against seven measured activation energies of eliminations from silanes, halodisilanes and germanes in the gas, r²SCAN+rVV10 with zero-point terms was off by 0.18 eV on average (8%), and missed our mark on the changes between like reactions (0.28 eV off, or about 100% of their mean size). On those molecules ωB97M-V (7%) and CCSD(T) (5%) met our marks. The highest step of one atom's removal didn't predict the measured activation energies of eight whole etches of Si and SiO₂, and missed our mark. Three of those, all by halogens or their atoms, had a stage for which no path to a stable product was found, and the other five were off by 0.8 eV on average (about 80%). These checks, and any counts of repeated searches, are from calculations in our DFT code, another code. The quickest 26 of 28 steps that were searched afresh in both codes had the same sort of outcome, though in one a search found only a part of the path. Their r²SCAN+rVV10 barriers and other energies differed by a mean 0.018 eV (under 2%), and by at most 0.05 eV but for two reaction energies (0.13 and 0.28 eV), whose searches probably found different products. The other 2 weren't compared.", "In a random 44 steps with a whole barrier, a harder search from another seed moved that by a mean 0.04 eV (3%), and lowered no highest saddle by over 0.05 eV, but in two it found only a barrier 0.3 or 0.5 eV (5 or 48%) higher. Of eight with a partial or stray path, it lowered one by 1.05 eV (75% of those barriers' mean). Of 11 with no barrier, it gave a saddle in one. ", "Energies are electronic ones, extrapolated to no smearing, with no zero-point, thermal or entropy terms and no spin–orbit coupling. They hold for this slab and coverage, and the slab's size wasn't varied for this case.", "A lower adsorbed form may still lie nearby. "], "doubts": ["This is one patch of 1.5 nm² of one glass, whose sites differ from each other and from other patches'. It has strained small rings, and hollows about 5 Å deep.", "Some of these results are doubtful; see the notes after them."], "reacting_bonds": {"mechanism_searched": "The reacting Si atom gains Cl, and the O atom from which it parts gains H. The proton goes by way of H₂O, which takes it and gives up one of its own.", "site_and_mechanism": "by a relay", "bonds_to_form": ["Si74–Cl101", "O103–H102", "O63–H104"], "bonds_to_break": ["Cl101–H102", "O103–H104", "Si74–O63"]}, "outcome": "Two saddles were found on the path.", "values": [{"quantity": "barrier", "definition": "The energy of saddle 2 less that of the adsorbed complex. It's the path's largest rise from a minimum to a later saddle. The path itself starts 0.20 eV above the latter, and no barrier between those two was calculated. Each method takes its own largest such value, among the sound states that it calculated, so in CCSD(T) on a cluster, RPBE and ωB97M-V on a cluster it's from the adsorbed complex to saddle 1.", "eV": {"r²SCAN+rVV10": 1.15, "CCSD(T) on a cluster": 1.21, "HSE06-D3(BJ)": 1.11, "rev-vdW-DF2": 1.04, "RPBE": 1.21, "ωB97M-V on a cluster": 1.09}, "agreement": "The slab's 3 methods with dispersion span 0.11 eV, or 10% of r²SCAN+rVV10's value.", "zero_point_term_to_add_eV": {"r²SCAN+rVV10": 0.05}}, {"quantity": "saddle's energy from the gas", "definition": "The energy of saddle 2 less that of the reactants apart. It's negative where the saddle lies below the gas's level. Each method takes its own largest such value, among the sound states that it calculated, so in CCSD(T) on a cluster, RPBE and ωB97M-V on a cluster it's from the reactants apart to saddle 1.", "eV": {"r²SCAN+rVV10": 0.08, "CCSD(T) on a cluster": 0.41, "HSE06-D3(BJ)": 0.16, "rev-vdW-DF2": 0.06, "RPBE": 1.07, "ωB97M-V on a cluster": 0.24}, "agreement": "The slab's 3 methods with dispersion agree on the sign, and span 0.10 eV. RPBE, without dispersion, has the same sign as r²SCAN+rVV10.", "zero_point_term_to_add_eV": {"r²SCAN+rVV10": 0.19}}, {"quantity": "reverse barrier", "definition": "The energy of saddle 2 less that of the path's end. It's the largest such rise on the way back from the path's end. Each method takes its own largest such value, among the sound states that it calculated, so in CCSD(T) on a cluster, RPBE and ωB97M-V on a cluster it's from the path's end to saddle 1.", "eV": {"r²SCAN+rVV10": 1.62, "CCSD(T) on a cluster": 1.75, "HSE06-D3(BJ)": 1.66, "rev-vdW-DF2": 1.55, "RPBE": 2.04, "ωB97M-V on a cluster": 1.64}, "agreement": "The slab's 3 methods with dispersion span 0.11 eV, or 7% of r²SCAN+rVV10's value.", "zero_point_term_to_add_eV": {"r²SCAN+rVV10": -0.03}}, {"quantity": "largest rise", "definition": "Each method's own largest rise from one state to a later one, between the reactants and the products, among the states that it calculated. In r²SCAN+rVV10 it's from the adsorbed complex to saddle 2.", "eV": {"r²SCAN+rVV10": 1.15, "CCSD(T) on a cluster": 1.21, "HSE06-D3(BJ)": 1.11, "rev-vdW-DF2": 1.04, "RPBE": 1.21, "ωB97M-V on a cluster": 1.09}, "agreement": "The slab's 3 methods with dispersion span 0.11 eV, or 10% of r²SCAN+rVV10's value.", "zero_point_term_to_add_eV": {"r²SCAN+rVV10": 0.05}}, {"quantity": "adsorption energy", "definition": "The energy of the adsorbed complex less that of the reactants apart. It's negative where the gas binds, before it reacts. Only places near the reacting sites were searched.", "eV": {"r²SCAN+rVV10": -1.08, "CCSD(T) on a cluster": -0.8, "HSE06-D3(BJ)": -0.95, "rev-vdW-DF2": -0.98, "RPBE": -0.13, "ωB97M-V on a cluster": -0.85}, "agreement": "The slab's 3 methods with dispersion agree on the sign, and span 0.13 eV, or 12% of r²SCAN+rVV10's value. RPBE, without dispersion, has the same sign as r²SCAN+rVV10.", "zero_point_term_to_add_eV": {"r²SCAN+rVV10": 0.14}}, {"quantity": "reaction energy", "definition": "The energy of the products apart less that of the reactants apart. It's negative where the step releases energy. The surface after was relaxed from this path's end, and may not be in its lowest form.", "eV": {"r²SCAN+rVV10": -0.7, "CCSD(T) on a cluster": -0.61, "HSE06-D3(BJ)": -0.73, "rev-vdW-DF2": -0.69, "RPBE": -0.64, "ωB97M-V on a cluster": -0.66}, "agreement": "The slab's 3 methods with dispersion agree on the sign, and span 0.04 eV, or 6% of r²SCAN+rVV10's value. RPBE, without dispersion, has the same sign as r²SCAN+rVV10.", "zero_point_term_to_add_eV": {"r²SCAN+rVV10": 0.09}}, {"quantity": "reaction energy to the lowest product found", "definition": "The same equation's energy, to the lowest product found, which another step's search on this surface had reached, and DFT relaxed again here. No path to that product was calculated. This case's series take this value. Its route or site: by a relay. In it O63 is bonded to H104 and Si48; Si74 is bonded to F100, O78, O77 and Cl101; Cl101 is bonded to Si74; H104 is bonded to O63.", "eV": {"r²SCAN+rVV10": -0.84, "HSE06-D3(BJ)": -0.86, "rev-vdW-DF2": -0.83, "RPBE": -0.84}, "agreement": "The slab's 3 methods with dispersion agree on the sign, and span 0.03 eV, or 4% of r²SCAN+rVV10's value. RPBE, without dispersion, has the same sign as r²SCAN+rVV10."}, {"quantity": "reaction energy before anything leaves", "definition": "The energy of the path's end less that of the reactants apart.", "eV": {"r²SCAN+rVV10": -1.54, "CCSD(T) on a cluster": -1.33, "HSE06-D3(BJ)": -1.5, "rev-vdW-DF2": -1.49, "RPBE": -0.97, "ωB97M-V on a cluster": -1.41}, "agreement": "The slab's 3 methods with dispersion agree on the sign, and span 0.05 eV, or 3% of r²SCAN+rVV10's value. RPBE, without dispersion, has the same sign as r²SCAN+rVV10.", "zero_point_term_to_add_eV": {"r²SCAN+rVV10": 0.22}}, {"quantity": "desorption energy of what leaves", "definition": "The energy of the products apart less that of the path's end. It includes the surface's relaxation afterwards, and no barrier to it was searched for.", "eV": {"r²SCAN+rVV10": 0.84, "CCSD(T) on a cluster": 0.73, "HSE06-D3(BJ)": 0.77, "rev-vdW-DF2": 0.8, "RPBE": 0.33, "ωB97M-V on a cluster": 0.75}, "agreement": "The slab's 3 methods with dispersion agree on the sign, and span 0.07 eV, or 8% of r²SCAN+rVV10's value. RPBE, without dispersion, has the same sign as r²SCAN+rVV10.", "zero_point_term_to_add_eV": {"r²SCAN+rVV10": -0.13}}], "rate_constants": {"about": "log₁₀ of rates in s⁻¹ over one saddle at one site, by harmonic transition-state theory. Each takes its method's energies, and r²SCAN+rVV10's quantum vibrations of the atoms that the zero-point terms cover, with those under 50 cm⁻¹ raised to that. The spread is that of the methods with dispersion. It isn't the whole error, since tunnelling, other paths, anharmonic motion and the other atoms' entropy are left out. None is given where a barrier is too low for the theory, or from a molecule that the method binds by under 3kT. They haven't been checked against measurements, and aren't rates of growth or etching.", "tables": [{"of": "From the adsorbed complex over saddle 2. The molecule can desorb instead, so this doesn't rank gases by how readily they react. In CCSD(T) on a cluster and ωB97M-V on a cluster another of the path's rises is larger, so there the step can be slower than this.", "rates": [{"celsius": 25, "log10_per_second": {"r²SCAN+rVV10": -7.9, "CCSD(T) on a cluster": -7.9, "HSE06-D3(BJ)": -7.1, "rev-vdW-DF2": -6.0, "RPBE": null, "ωB97M-V on a cluster": -5.8}, "spread_in_decades": 2.1}, {"celsius": 250, "log10_per_second": {"r²SCAN+rVV10": 1.0, "CCSD(T) on a cluster": 1.0, "HSE06-D3(BJ)": 1.5, "rev-vdW-DF2": 2.1, "RPBE": null, "ωB97M-V on a cluster": 2.2}, "spread_in_decades": 1.2}, {"celsius": 600, "log10_per_second": {"r²SCAN+rVV10": 5.8, "CCSD(T) on a cluster": 5.8, "HSE06-D3(BJ)": 6.0, "rev-vdW-DF2": 6.4, "RPBE": null, "ωB97M-V on a cluster": 6.5}, "spread_in_decades": 0.7}]}, {"of": "Backwards from the path's end over saddle 2. The molecule can desorb instead, so this doesn't rank gases by how readily they react. In CCSD(T) on a cluster, RPBE and ωB97M-V on a cluster another of the path's rises is larger, so there the step can be slower than this.", "rates": [{"celsius": 25, "log10_per_second": {"r²SCAN+rVV10": -14.3, "CCSD(T) on a cluster": -15.6, "HSE06-D3(BJ)": -15.1, "rev-vdW-DF2": -13.2, "RPBE": -19.6, "ωB97M-V on a cluster": -13.8}, "spread_in_decades": 2.4}, {"celsius": 250, "log10_per_second": {"r²SCAN+rVV10": -2.7, "CCSD(T) on a cluster": -3.4, "HSE06-D3(BJ)": -3.1, "rev-vdW-DF2": -2.0, "RPBE": -5.7, "ωB97M-V on a cluster": -2.4}, "spread_in_decades": 1.4}, {"celsius": 600, "log10_per_second": {"r²SCAN+rVV10": 3.6, "CCSD(T) on a cluster": 3.1, "HSE06-D3(BJ)": 3.3, "rev-vdW-DF2": 3.9, "RPBE": null, "ωB97M-V on a cluster": 3.7}, "spread_in_decades": 0.8}]}]}, "states": {"about": "All of these are r²SCAN+rVV10's, unless a key names another method. An atom's number is its place in the cell, and a bonded neighbour is any atom within about 1.3 times the sum of the covalent radii, which at a saddle can be a mere contact. Energies count from the surface before the step, with any arriving gas far away. An imaginary wavenumber is from DFT's curvature along a direction that the optimiser's model gave, so its size is roughly a lower limit. Stiff vibrations are the harmonic ones above 1300 cm⁻¹, of the atoms around the reacting bonds alone. A slab's gap and edges are those of the whole thin slab at its k-points, surface states and underside included, so they aren't the material's own. Where a molecule has no bound empty level, its LUMO is a state of its box. The dipole is the whole cell's, and is positive where its positive end is on top. Bader's charges are from VASP's smooth valence density, in basins that critic2 found, and in tests lay up to 0.23 e from those of our DFT code (about 6% of Si's, and 10% of H's). ", "in_order": [{"state": "the surface before the step", "is": "a minimum", "lengths_Å": {"Si74–O63": 1.63}, "bonded_neighbours_Å": {"O63": "Si74 1.63, Si48 1.63", "Si74": "F100 1.58, O77 1.60, O78 1.61, O63 1.63"}, "bader_charges_e": {"O63": -1.62, "Si74": 3.26}, "gap_eV": {"r²SCAN+rVV10": 6.22, "HSE06-D3(BJ)": 7.35}, "band_edges_from_the_vacuum_eV": {"r²SCAN+rVV10": {"highest_filled": -8.31, "lowest_empty": -2.09}, "HSE06-D3(BJ)": {"highest_filled": -9.27, "lowest_empty": -1.92}}, "dipole_e_Å": -0.65, "angles_deg": {"Si74–O63–Si48": 125}}, {"state": "the first arriving gas", "is": "a molecule of HCl", "lengths_Å": {"Cl101–H102": 1.28}, "stiff_vibrations_per_cm": [2979], "bonded_neighbours_Å": {"Cl101": "H102 1.28", "H102": "Cl101 1.28"}, "bader_charges_e": {"Cl101": -0.3, "H102": 0.3}, "homo_lumo_gap_eV": {"r²SCAN+rVV10": 7.79, "HSE06-D3(BJ)": 8.3}}, {"state": "the second arriving gas", "is": "a molecule of H₂O", "lengths_Å": {"O103–H104": 0.96}, "stiff_vibrations_per_cm": [1629, 3778, 3882], "bonded_neighbours_Å": {"O103": "H104 0.96, H105 0.96", "H104": "O103 0.96"}, "bader_charges_e": {"O103": -1.25, "H104": 0.62}, "homo_lumo_gap_eV": {"r²SCAN+rVV10": 7.19, "HSE06-D3(BJ)": 7.95}}, {"state": "the adsorbed complex", "is": "a minimum off the path, the lowest that was found with the gas whole, which may lie at another site", "energy_eV": -1.08, "lengths_Å": {"O103–H102": 1.47, "Cl101–H102": 1.39, "O103–H104": 0.98, "Cl101–H99": 2.27, "H104–O94": 1.95}, "stiff_vibrations_per_cm": [1571, 1702, 3528, 3682], "bonded_neighbours_Å": {"O94": "H95 0.96, Si72 1.63", "H99": "O98 0.97", "Cl101": "H102 1.39", "H102": "Cl101 1.39", "O103": "H105 0.97, H104 0.98", "H104": "O103 0.98"}, "bader_charges_e": {"O94": -1.48, "H99": 0.68, "Cl101": -0.54, "H102": 0.48, "O103": -1.28, "H104": 0.68, "sum over the atoms from the gas": 0.0}, "gap_eV": {"r²SCAN+rVV10": 5.67, "HSE06-D3(BJ)": 6.57}, "dipole_e_Å": -0.6}, {"state": "the path's start", "is": "a minimum", "energy_eV": -0.88, "lengths_Å": {"Si74–Cl101": 3.88, "O103–H102": 1.6, "O63–H104": 2.53, "Cl101–H102": 1.34, "O103–H104": 0.97, "Si74–O63": 1.63}}, {"state": "saddle 1", "is": "a saddle", "energy_eV": 0.01, "lengths_Å": {"Si74–Cl101": 2.3, "O103–H102": 0.98, "O63–H104": 1.18, "Cl101–H102": 2.26, "O103–H104": 1.25, "Si74–O63": 1.78}, "angles_deg": {"H102–Cl101–Si74": 103, "O63–Si74–Cl101": 87, "Cl101–H102–O103": 124, "H104–O103–H102": 101, "O103–H104–O63": 173, "Si74–O63–H104": 119}, "stiff_vibrations_per_cm": [1594, 1709, 3521, 3696], "bonded_neighbours_Å": {"O63": "H104 1.18, Si48 1.68, Si74 1.78", "Si74": "F100 1.61, O77 1.63, O78 1.70, O63 1.78, Cl101 2.30", "Cl101": "Si74 2.30", "H102": "O103 0.98", "O103": "H105 0.97, H102 0.98, H104 1.25", "H104": "O63 1.18, O103 1.25"}, "bader_charges_e": {"O63": -1.57, "Si74": 3.21, "Cl101": -0.73, "H102": 0.7, "O103": -1.32, "H104": 0.68}, "gap_eV": {"r²SCAN+rVV10": 5.69, "HSE06-D3(BJ)": 6.62}, "dipole_e_Å": -1.0}, {"state": "intermediate 1", "is": "a minimum", "energy_eV": 0.0, "lengths_Å": {"Si74–Cl101": 2.24, "O103–H102": 0.97, "O63–H104": 1.06, "Cl101–H102": 2.53, "O103–H104": 1.46, "Si74–O63": 1.83}}, {"state": "saddle 2", "is": "a saddle", "energy_eV": 0.08, "lengths_Å": {"Si74–Cl101": 2.14, "O103–H102": 0.96, "O63–H104": 1.01, "Cl101–H102": 2.92, "O103–H104": 1.62, "Si74–O63": 2.12}, "angles_deg": {"H102–Cl101–Si74": 116, "O63–Si74–Cl101": 81, "Cl101–H102–O103": 101, "H104–O103–H102": 112, "O103–H104–O63": 168, "Si74–O63–H104": 117}, "stiff_vibrations_per_cm": [1318, 1618, 2951, 3692, 3815], "bonded_neighbours_Å": {"O63": "H104 1.01, Si48 1.65, Si74 2.12", "Si74": "O77 1.61, O78 1.65, O63 2.12, F100 1.62, Cl101 2.14", "Cl101": "Si74 2.14", "H102": "O103 0.96", "O103": "H102 0.96, H105 0.97", "H104": "O63 1.01"}, "bader_charges_e": {"O63": -1.53, "Si74": 3.18, "Cl101": -0.71, "H102": 0.67, "O103": -1.3, "H104": 0.71}, "gap_eV": {"r²SCAN+rVV10": 6.1, "HSE06-D3(BJ)": 7.14}, "dipole_e_Å": -0.87}, {"state": "the path's end", "is": "a minimum", "energy_eV": -1.54, "lengths_Å": {"Si74–Cl101": 2.01, "O103–H102": 0.97, "O63–H104": 1.0, "Cl101–H102": 5.0, "O103–H104": 1.63, "Si74–O63": 4.2}, "stiff_vibrations_per_cm": [1650, 3083, 3629, 3706], "bonded_neighbours_Å": {"O63": "H104 1.00, Si48 1.60", "Si74": "F100 1.57, O78 1.60, O77 1.61, Cl101 2.01", "Cl101": "Si74 2.01", "H102": "O103 0.97", "O103": "H105 0.97, H102 0.97", "H104": "O63 1.00"}, "bader_charges_e": {"O63": -1.52, "Si74": 3.2, "Cl101": -0.74, "H102": 0.65, "O103": -1.31, "H104": 0.71}, "gap_eV": {"r²SCAN+rVV10": 6.31, "HSE06-D3(BJ)": 7.47}, "dipole_e_Å": -0.72}, {"state": "the surface after the step", "is": "a minimum", "lengths_Å": {"Si74–Cl101": 2.01, "O63–H104": 0.96, "Si74–O63": 4.22}, "stiff_vibrations_per_cm": [3831], "bonded_neighbours_Å": {"O63": "H104 0.96, Si48 1.62", "Si74": "F100 1.57, O78 1.60, O77 1.61, Cl101 2.01", "Cl101": "Si74 2.01", "H104": "O63 0.96"}, "bader_charges_e": {"O63": -1.48, "Si74": 3.2, "Cl101": -0.74, "H104": 0.69}, "gap_eV": {"r²SCAN+rVV10": 6.22, "HSE06-D3(BJ)": 7.36}, "band_edges_from_the_vacuum_eV": {"r²SCAN+rVV10": {"highest_filled": -8.45, "lowest_empty": -2.23}, "HSE06-D3(BJ)": {"highest_filled": -9.41, "lowest_empty": -2.05}}, "dipole_e_Å": -0.75}, {"state": "the leaving gas", "is": "a molecule of H₂O", "lengths_Å": {"O103–H102": 0.96}, "stiff_vibrations_per_cm": [1631, 3775, 3879], "bonded_neighbours_Å": {"H102": "O103 0.96", "O103": "H102 0.96, H105 0.96"}, "bader_charges_e": {"H102": 0.61, "O103": -1.23}, "homo_lumo_gap_eV": {"r²SCAN+rVV10": 7.2, "HSE06-D3(BJ)": 7.96}}]}, "structures": {"about": "Positions in Å of the reacting groups and the atoms that hold them, with the vacuum along +z. The minima and saddles are r²SCAN+rVV10's. The slab is periodic in its plane, so two bonded atoms may be printed a cell apart.", "the path's start": "Si48 7.62 2.43 12.01; O63 7.22 2.77 13.56; Si74 7.46 1.79 14.85; O77 6.26 0.73 14.92; O78 8.82 0.91 14.86; F100 7.46 2.66 16.16; Cl101 4.85 4.50 15.81; H102 4.89 4.60 14.47; O103 5.23 4.72 12.91; H104 6.15 5.00 13.02; H105 4.79 5.47 12.47", "saddle 1": "Si48 7.66 2.43 11.91; O63 7.04 2.76 13.44; Si74 7.34 1.90 14.97; O77 6.22 0.73 15.13; O78 8.53 0.84 14.39; F100 8.34 2.47 16.10; Cl101 5.85 3.38 15.92; H102 4.82 4.31 14.13; O103 5.05 4.12 13.20; H104 6.11 3.47 13.35; H105 5.09 4.95 12.70", "saddle 2": "Si48 7.62 2.41 11.97; O63 6.94 2.75 13.44; Si74 7.33 1.79 15.28; O77 6.25 0.62 15.10; O78 8.66 1.21 14.50; F100 8.03 1.75 16.74; Cl101 6.03 3.35 15.97; H102 4.51 4.73 13.89; O103 4.93 4.38 13.10; H104 6.18 3.43 13.42; H105 4.85 5.08 12.43", "the path's end": "Si48 7.49 2.58 12.01; O63 6.83 3.20 13.33; Si74 8.10 0.45 16.23; O77 7.03 0.20 15.05; O78 9.60 0.30 15.69; F100 7.89 -0.62 17.37; Cl101 7.79 2.26 17.04; H102 5.47 5.74 14.30; O103 5.07 5.11 13.67; H104 6.13 3.91 13.35; H105 4.72 5.64 12.94"}, "notes_on_the_results": {"doubts": ["The search met a form of the surface 0.25 eV below the one that it began from, and energies count from the lower. A state that doesn't share that form may be too high by about as much.", "Another proposed path, which might be lower, came to nothing in DFT. It reacted in another way first."]}, "run_times": ["search for the lowest product with the learned potential PET-MAD and D3(BJ), 2 runs (102 to 105 atoms): 427 to 590 s each on 16 vCPUs (AMD EPYC, Intel Xeon).", "search for the step's paths with the learned potential PET-MAD and D3(BJ) (105 atoms): 6,750 s on 16 vCPUs (AMD EPYC).", "starts for a second search with the learned potential PET-MAD and D3(BJ) (105 atoms): 446 s on 8 vCPUs (AMD EPYC).", "searches for saddles and their ends with a learned potential, and not DFT (105 atoms): 100 s on one shared H100.", "single points on a second search's paths with the learned potential PET-MAD and D3(BJ) (105 atoms): 185 s on 4 vCPUs (AMD EPYC).", "first guesses at the step's saddles with the learned potential PET-MAD and D3(BJ) (102 atoms): 413 s on 16 vCPUs (AMD EPYC).", "relaxations with a learned potential, and not DFT (102 atoms): 64 s on one shared H100.", "checks of the proposed structures with the learned potential PET-MAD and D3(BJ) (102 atoms): 24 s on 8 vCPUs (AMD EPYC).", "search for adsorbed complexes with the learned potential PET-MAD and D3(BJ), 2 runs (105 atoms): 792 to 1,017 s each on 16 vCPUs (AMD EPYC, Intel Xeon).", "single points of a molecule or a capped cluster in HSE06-D3(BJ), ωB97M-V, r²SCAN+rVV10, in a triple-zeta basis, in PySCF, 9 runs (2 to 16 atoms): 6 to 103 s each on 8 vCPUs (AMD EPYC).", "CCSD(T) of a molecule or a capped cluster in a triple-zeta basis, with MP2 in a quadruple-zeta one, in PySCF, 4 runs (2 to 11 atoms): 6 to 77 s each on 8 vCPUs (AMD EPYC).", "CCSD(T) of a molecule or a capped cluster in a triple-zeta basis, with MP2 in a quadruple-zeta one, in PySCF, 5 runs (13 to 16 atoms): 244 to 590 s each on 16 vCPUs (AMD EPYC, Intel Xeon)."]}